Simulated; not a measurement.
{"material": "amorphous Si₅₂Al₂₈Ge₂₀ oxide", "nominal_atomic_percent": {"Al": 9.79, "Ge": 6.99, "O": 65.03, "Si": 18.18}, "how_its_cells_were_made": "The learned potential PET-MAD-S 1.6 cooled 6 melts of about 101 atoms (starting temperature 4200 to 4400 K) at 92 to 97 K/ps, with its pressure corrected to DFT's, to 45% of their starting temperature, and then to 300 K in a few ps. VASP, in r²SCAN+rVV10 without spin, then relaxed each glass's atoms and volume at 0 K. Springs kept the hot anions from pairing. So fast a quench leaves more disorder than a real glass has, and the composition may really crystallise or unmix.", "cell": "Number 5 of 6. One cell's values scatter about the glass's.", "atoms_in_the_cell": {"Al": 10, "Ge": 7, "O": 67, "Si": 19}, "structure": {"method": "A learned potential's quench, last relaxed in r²SCAN+rVV10 by our DFT code.", "cubic_cell_side_angstrom": 11.5, "positions_angstrom": {"Al": [[5.67, 6.54, 11.41], [2.36, 5.67, 2.93], [8.13, 4.29, 6.55], [6.35, 0.53, 1.74], [5.69, 6.08, 5.85], [6.83, 9.14, 8.07], [0.61, 3.85, 3.9], [4.26, 10.76, 9.07], [4.37, 2.22, 2.18], [7.64, 4.88, 0.29]], "Ge": [[6.08, 9.63, 11.06], [5.48, 2.09, 10.54], [7.3, 0.55, 9.1], [10.27, 1.39, 9.57], [11.05, 1.55, 0.97], [3.46, 4.87, 10.26], [2.79, 4.47, 6.04]], "O": [[1.17, 4.41, 2.24], [2.74, 2.75, 6.34], [8.86, 5.49, 9.05], [8.35, 3.7, 3.43], [5.56, 1.17, 5.28], [10.09, 10.69, 2.49], [8.19, 9.6, 4.06], [10.66, 8.48, 3.65], [7.18, 2.05, 10.07], [0.83, 9.91, 7.95], [7.32, 2.84, 6.19], [10.11, 10.17, 5.67], [2.32, 4.63, 0.03], [10.99, 6.99, 1.45], [0.72, 0.49, 1.75], [0.74, 9.33, 1.75], [3.04, 0.8, 4.59], [0.71, 10.49, 4.07], [10.14, 0.77, 11.22], [2.97, 8.86, 6.68], [5.2, 0.63, 9.66], [6.7, 5.45, 10.3], [0.85, 2.26, 4.5], [7.79, 9.54, 6.72], [2.81, 2.47, 1.58], [0.56, 2.74, 0.22], [4.53, 3.47, 10.14], [7.09, 10.23, 9.55], [10.09, 3.12, 9.7], [2.22, 4.65, 4.36], [8.08, 3.34, 0.83], [5.39, 1.74, 0.76], [4.9, 0.55, 2.89], [6.84, 5.39, 7.37], [1.32, 5.21, 6.65], [9.02, 0.54, 8.71], [5.13, 9.78, 7.73], [10.7, 4.74, 4.15], [4.47, 9.7, 10.43], [0.6, 8.4, 5.85], [6.65, 10.69, 0.78], [6.4, 8.05, 0.11], [2.79, 11.45, 8.58], [7.04, 7.58, 8.76], [8.41, 5.47, 5.33], [1.25, 0.56, 6.52], [8.9, 6.21, 2.9], [0.31, 0.88, 8.95], [4.26, 5.23, 6.36], [1.54, 7.17, 3.13], [9.67, 3.88, 7.24], [3.93, 5.83, 2.34], [2.57, 4.98, 8.8], [7.67, 1.3, 2.47], [5.41, 7.81, 6.11], [6.6, 0.63, 7.52], [1.38, 7.34, 8.19], [5.91, 5.77, 4.13], [8.86, 8.45, 1.67], [6.21, 5.48, 1.31], [8.09, 0.36, 5.41], [5.16, 3.55, 2.88], [10.12, 2.3, 2.21], [11.41, 5.24, 8.89], [4.63, 10.2, 5.06], [4.17, 6.37, 10.62], [8.83, 6.11, 0.26]], "Si": [[1.26, 5.71, 8.18], [8.49, 10.31, 5.53], [1.74, 3.5, 0.99], [0.36, 7.9, 2.42], [9.13, 5.02, 3.97], [1.93, 1.61, 5.49], [7.34, 6.02, 8.84], [0.24, 10.69, 2.5], [6.95, 1.32, 6.1], [1.47, 8.61, 7.22], [4.53, 9.12, 6.31], [9.36, 6.89, 1.52], [10.04, 4.4, 8.69], [4.53, 0.23, 4.51], [11.33, 9.45, 4.95], [5.34, 5.15, 2.76], [9.26, 9.36, 2.91], [8.51, 2.64, 2.22], [1.29, 11.48, 8.03]]}}, "density": {"method": "The volume that VASP's r²SCAN+rVV10 gave after the learned potential's quench.", "known_error": "It was 4% from the measured density (root mean square) in 45 oxide glasses and dense films.", "g_per_cm3": 2.6}, "thermal_conductivity": {"method": "Calculated by the harmonic theory of Allen and Feldman, in r²SCAN+rVV10 without spin, by our plane-wave PAW DFT code. That relaxed the cell's atoms again at its volume, to 0.003 eV/Å, and found its force constants by perturbation theory, at 500 eV and Γ. They were interpolated to 4×4×4 wavevectors, with the long-ranged forces of the Born charges. A mode's diffusivity sums its couplings to the others by the heat flux, and we gave that sum's delta function a Gaussian's standard deviation of 1.4 meV, which is four spacings of the lower half of the modes. The modes have Bose–Einstein statistics, and the structure is frozen at every temperature. Anharmonicity, the long free paths of sound waves, any electrons' heat and a film's interfaces are left out.", "known_error": "It usually reads low, and it failed its check on films. For about 55 bulk oxide glasses at room temperature, it gave a median 0.8 of the measured value, and 0.65 to 1.1 for eight in ten. About a quarter of those were measured as diffusivities, which we multiplied by our own heat capacities. For 19 oxide and nitride films the median was 0.8 too, but that range was 0.5 to 1.6, and it predicted the changes between one laboratory's films no better than assuming none. In–Zn and In–Ga–Zn oxides read 0.45 to 0.75, and no oxide of Hf or Zr could be checked. Other temperatures are nearly unchecked, and the cold values can be much lower still, as Si₃N₄'s was at 100 K.", "at_300_k_w_per_m_k": 0.81, "along_x_y_and_z_at_300_k_w_per_m_k": [0.838, 0.895, 0.697], "by_temperature_w_per_m_k": {"100 K": 0.443, "150 K": 0.591, "200 K": 0.689, "250 K": 0.758, "300 K": 0.81, "400 K": 0.882, "500 K": 0.928, "600 K": 0.958}}, "dielectric_response": {"method": "Perturbation theory in r²SCAN+rVV10 by our DFT code, on a shifted 2×2×2 mesh, with the ions' part from the harmonic modes at Γ. One soft mode can dominate that part in a cell.", "known_error": "These weren't themselves checked against measurements. In 356 oxide cells both constants were a median 2% above those of a method in VASP, whose static constant erred by about 25% against measured oxides. That one was 1.6 to 1.8 times too high for five of nine films with much La or Zr, and only 0.4 to 0.6 of the four highest measured constants, those of Nb₂O₅, SrTa₂O₆, LaLuO₃ and a bismuth borate.", "electronic_dielectric_constant": 2.31, "static_dielectric_constant": 4.66, "mean_born_charges_e": {"Al": 2.7, "Ge": 3.2, "O": -1.64, "Si": 3.18}}, "run_times": ["r²SCAN+rVV10 relaxation, perturbation theory with a field and Allen–Feldman sums in our DFT code (103 atoms): 518 s on 16 vCPUs (AMD EPYC)."]}